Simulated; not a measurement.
{"formula": "KSn4(PO4)3", "space_group": "R3c", "property": "second-order optical susceptibility", "method": {"name": "r²SCAN perturbation theory to third order, for the electrons at low frequency with the ions held", "program": "The DFT code, with our own scripts for the figures over directions", "known_error": "In our tests on 17 crystals with gaps over 1.5 eV in r²SCAN, a main entry was typically 15% from the one measured with infrared light and at worst 3 times it, in NaNO₂, and small entries were far rougher."}, "notes": ["The response has local fields but no excitons, and keeps r²SCAN's own gap, which is about 4.1 eV on its k-mesh, though a mesh can miss the band edges.", "d is half of χ⁽²⁾, in Voigt's notation with x along a and z along c. Symmetry, and Kleinman's at low frequency, gives the entries that aren't listed, and all change sign in the inverted crystal.", "A powder's d is Kurtz and Perry's root mean square over orientations, which ignores phase matching. The largest d is a size, without its sign.", "Miller's ratio is the powder's d over the cube of the mean linear susceptibility.", "Where a cation has a lone pair, as Pb, Bi and Sn can, r²SCAN can greatly overstate the polar distortion, as it did in PbTiO₃ and Sn₂P₂S₆.", "The values leave out spin–orbit coupling.", "The remaining notes are on the crystal's structure and ground state.", "The gap in r²SCAN is typically 20 to 30% too narrow, by our tests."], "values": {"powder_d_pm_per_V": 1.22, "largest_d_with_pump_and_harmonic_polarised_alike_pm_per_V": 1.44, "light_polarised_for_that_d": "at θ = 56° from z and φ = −30° from x", "d_pm_per_V": {"d31": -1.28, "d33": 0.27, "d22": -0.03}, "refractive_indices_for_light_polarised": {"across c": 1.816, "along c": 1.805}, "miller_ratio_pm_per_V": 0.103}, "structure": {"cell": {"a": 9.829, "c": 24.57}, "sites": [["K", "6a", 0, 0, -0.0007], ["Sn", "6a", 0, 0, 0.1492], ["Sn", "18b", 0.1593, 0.409, 0.453], ["P", "18b", 0.005, 0.4703, 0.2494], ["O", "18b", 0.0114, 0.4681, 0.6932], ["O", "18b", 0.0381, 0.2504, 0.9137], ["O", "18b", 0.1119, 0.3712, 0.1266], ["O", "18b", 0.1673, 0.4907, 0.2634]], "relaxed_in": "r²SCAN", "starting_structure": "a measured one from the Crystallography Open Database"}, "ground_state": {"method": "r²SCAN", "program": "dft", "energy_above_hull_meV_per_atom": 0, "magnetic_order": "none"}, "run_times": {"this_property": ["r²SCAN DFPT Raman tensors and χ⁽²⁾ with their ground state (40 atoms, 2×2×2 k-mesh, further k-points of its own for the field's response): 4.8 min on 16 vCPUs (Intel Xeon)."]}}